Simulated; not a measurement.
{"title": "SiHCl₃(g) → SiHCl₂* + Cl*, at the two atoms of one dimer (bare Ge and bare Ge) on otherwise H-covered Si(001)-2×1", "sort": "dissociative adsorption", "process": "epitaxy on Si from the vapour, or its doping, pretreatment or contamination", "equation": "SiHCl₃(g) → SiHCl₂* + Cl*", "surface": "H-covered Si(001)-2×1: rows of dimers, eight to a cell. Each dangling bond bears H, except at the reacting site. The site is the two atoms of one dimer (Ge and Ge), which are bare. What it costs to uncover a site isn't counted. In the equation, * marks a group on the surface.", "molecules": ["trichlorosilane"], "series": [{"series": "dissociative adsorption, as the site's atoms change (reaction: SiHCl₃(g) → SiHCl₂* + Cl*; crystal: Si; face: (001)-2×1; cover of the other sites: H; site: the two atoms of one dimer)", "what_changes": "the site's atoms", "here": "at the two atoms of one dimer (bare Ge and bare Ge)"}, {"series": "dissociative adsorption, as the reaction changes (crystal: Si; face: (001)-2×1; cover of the other sites: H; at the two atoms of one dimer (bare Ge and bare Ge))", "what_changes": "the reaction", "here": "SiHCl₃(g) → SiHCl₂* + Cl*"}, {"series": "dissociative adsorption, as the crystal changes (reaction: SiHCl₃(g) → SiHCl₂* + Cl*; face: (001)-2×1; cover of the other sites: H; strain: that of growth on Si; at the two atoms of one dimer (bare Ge and bare Ge))", "what_changes": "the crystal", "here": "Si"}, {"series": "dissociative adsorption, as the face changes (reaction: SiHCl₃(g) → SiHCl₂* + Cl*; crystal: Si; cover of the other sites: H; site's atoms: Ge and Ge)", "what_changes": "the face", "here": "(001)-2×1, at the two atoms of one dimer (bare Ge and bare Ge)"}, {"series": "dissociative adsorption, as the site changes (reaction: SiHCl₃(g) → SiHCl₂* + Cl*; crystal: Si; face: (001)-2×1; cover of the other sites: H; site's atoms: Ge and Ge)", "what_changes": "the site", "here": "at the two atoms of one dimer (bare Ge and bare Ge)"}], "method": {"slab": "The slab has 7 atomic layers, and was built at the bulk's r²SCAN+rVV10 lattice constants. Its lowest two layers are held, as is the underside's ending of H. The top's reconstruction and cover were chosen, and weren't tested against others. For this record DFT relaxed all but the 64 held atoms of the slab's 158 (Ge₂Si₁₁₀H₄₆), in a periodic cell of 15.37 by 15.37 Å at 90° (2.36 nm²) that is 27.5 Å high.", "dft": "Plane-wave PAW DFT in our DFT code, with a cutoff of 510 eV (around which the plane waves fade out), the single k-point (0.25, 0.25), Gaussian smearing of 0.02 eV and a dipole correction. Each gas is one molecule in a box, at the same cutoff. Structures were converged on r²SCAN+rVV10's own forces, to 0.03 eV/Å unless a doubt says otherwise, by our optimiser, in which a learned potential only chooses the next point. Each energy is then a single point with a search for lower electronic states, magnetic ones included. The values in HSE06-D3(BJ), rev-vdW-DF2, RPBE and ωB97M-V are such single points on r²SCAN+rVV10's structures, and not those methods' own minima or saddles. RPBE has no dispersion term, so can put a state that dispersion binds, as it does a large adsorbed molecule, far too high.", "search": "Paths were searched with the potential PET-MAD (PET-MAD-S 1.6, learned from r²SCAN without spin), with D3(BJ) added. From 2 choices of reacting atoms it relaxed 112 poses with the bonds half made, tried to climb from 18 of them to saddles, and drove the bonds from 10 other starts, and found 9 paths, repeats included. One of the lowest paths was then tried in DFT. Each saddle has a negative curvature in DFT, and was followed down on both sides. A lower path, or another reaction altogether, may exist. Any barrier between the gas and the path's start wasn't searched for in DFT.", "zero_point_terms": "They are harmonic, from the vibrations of 11 atoms at and around the reacting bonds, with all the others held. Each is for r²SCAN+rVV10's own states, and needn't suit a method whose value is between others.", "warnings": "The optimiser's points go through the program's interface for dynamics, which can warn of a trajectory's energy whenever the search jumps to an unrelated structure. A real change of electronic state at a given structure shows against its single point, and is then listed as a doubt."}, "known_errors": ["This sort of step missed our check against measurements. Against 3 measured activation energies of hydrides' and HCl's sticking on Si(001) and Ge(001), with zero-point terms added and the lowest of our mechanisms for each, r²SCAN+rVV10 was off by 0.33 eV on average (98% of their mean size), and too low in each. On the same structures the error was 0.26 eV (77%) in HSE06-D3(BJ), 0.21 eV (62%) in rev-vdW-DF2, 0.19 eV (57%) in RPBE. An apparent activation energy of sticking is only a rough measure of the saddle's energy from the gas.", "In 94 random steps of this kind, a second search with two to four times the tries found a path more than 0.1 eV lower, or one with no barrier, in 6, where barriers averaged 1.0 eV. Six slower ones hadn't ended, and neither search can find a mechanism that wasn't among its routes.", "On our structures, mostly of non-metals, VASP's single points repeated 133 of r²SCAN+rVV10's barriers to 0.008 eV on average (1% of their mean size), and 159 reaction energies to 0.012 eV (1%). A finer k-mesh moved such values by under 0.01 eV on average (under 1%), and by 0.17 eV at most.", "Energies are electronic ones, extrapolated to no smearing, with no zero-point, thermal or entropy terms and no spin–orbit coupling. They hold for this slab and coverage, and the slab's size wasn't varied for this case."], "reacting_bonds": {"site_and_mechanism": "SiHCl₂ goes to a surface Ge atom and Cl to the other", "bonds_to_form": ["Si159–Ge12", "Cl160–Ge11"], "bonds_to_break": ["Si159–Cl160"]}, "outcome": "One saddle was found on the path.", "values": [{"quantity": "barrier", "definition": "The energy of the saddle less that of the path's start.", "eV": {"r²SCAN+rVV10": 0.36, "HSE06-D3(BJ)": 0.36, "rev-vdW-DF2": 0.41, "RPBE": 0.5, "ωB97M-V": 0.46}, "agreement": "The slab's 4 methods with dispersion span 0.10 eV, or 28% of r²SCAN+rVV10's value.", "zero_point_term_to_add_eV": {"r²SCAN+rVV10": -0.01}}, {"quantity": "saddle's energy from the gas", "definition": "The energy of the saddle less that of the reactants apart. It's negative where the saddle lies below the gas's level.", "eV": {"r²SCAN+rVV10": -0.04, "HSE06-D3(BJ)": -0.18, "rev-vdW-DF2": 0.02, "RPBE": 0.65, "ωB97M-V": -0.06}, "agreement": "The slab's 4 methods with dispersion lie on both sides of zero, and span 0.20 eV. RPBE, without dispersion, has the opposite sign to r²SCAN+rVV10.", "zero_point_term_to_add_eV": {"r²SCAN+rVV10": 0.0}}, {"quantity": "reverse barrier", "definition": "The energy of the saddle less that of the path's end.", "eV": {"r²SCAN+rVV10": 1.67, "HSE06-D3(BJ)": 1.75, "rev-vdW-DF2": 1.5, "RPBE": 1.33, "ωB97M-V": 1.79}, "agreement": "The slab's 4 methods with dispersion span 0.29 eV, or 17% of r²SCAN+rVV10's value.", "zero_point_term_to_add_eV": {"r²SCAN+rVV10": -0.02}}, {"quantity": "largest rise", "definition": "Each method's own largest rise from one state to a later one, between the reactants and the products, among the states that it calculated. In r²SCAN+rVV10 it's from the path's start to the saddle.", "eV": {"r²SCAN+rVV10": 0.36, "HSE06-D3(BJ)": 0.36, "rev-vdW-DF2": 0.41, "RPBE": 0.65, "ωB97M-V": 0.46}, "agreement": "The slab's 4 methods with dispersion span 0.10 eV, or 28% of r²SCAN+rVV10's value.", "zero_point_term_to_add_eV": {"r²SCAN+rVV10": -0.01}}, {"quantity": "adsorption energy", "definition": "The energy of the path's start less that of the reactants apart. It's negative where the gas binds, before it reacts. Only places near the reacting sites were searched.", "eV": {"r²SCAN+rVV10": -0.4, "HSE06-D3(BJ)": -0.54, "rev-vdW-DF2": -0.39, "RPBE": 0.15, "ωB97M-V": -0.52}, "agreement": "The slab's 4 methods with dispersion agree on the sign, and span 0.15 eV, or 38% of r²SCAN+rVV10's value. RPBE, without dispersion, has the opposite sign to r²SCAN+rVV10.", "zero_point_term_to_add_eV": {"r²SCAN+rVV10": 0.01}}, {"quantity": "reaction energy", "definition": "The energy of the path's end less that of the reactants apart. It's negative where the step releases energy. The product is the minimum in which this path ends, and may not be the lowest.", "eV": {"r²SCAN+rVV10": -1.71, "HSE06-D3(BJ)": -1.93, "rev-vdW-DF2": -1.48, "RPBE": -0.69, "ωB97M-V": -1.86}, "agreement": "The slab's 4 methods with dispersion agree on the sign, and span 0.45 eV, or 26% of r²SCAN+rVV10's value. RPBE, without dispersion, has the same sign as r²SCAN+rVV10.", "zero_point_term_to_add_eV": {"r²SCAN+rVV10": 0.02}}, {"quantity": "reaction energy to the lowest product found", "definition": "The same equation's energy, to the lowest product of a separate search over sites and conformers, which a learned potential proposed and DFT relaxed. No path to that product was calculated. This case's series take this value. Its route or site, before it relaxed: SiHCl₂ goes to a surface Ge atom and Cl to the other. In it Ge11 is bonded to Cl160, Si23, Si27 and Ge12; Ge12 is bonded to Si159, Si28, Si24 and Ge11; Si159 is bonded to H163, Cl161, Cl162 and Ge12; Cl160 is bonded to Ge11.", "eV": {"r²SCAN+rVV10": -1.77, "HSE06-D3(BJ)": -2.02, "rev-vdW-DF2": -1.55, "RPBE": -0.74, "ωB97M-V": -1.94}, "agreement": "The slab's 4 methods with dispersion agree on the sign, and span 0.47 eV, or 27% of r²SCAN+rVV10's value. RPBE, without dispersion, has the same sign as r²SCAN+rVV10."}], "rate_constants": {"about": "log₁₀ of rates in s⁻¹ over one saddle at one site, by harmonic transition-state theory. Each takes its method's energies, and r²SCAN+rVV10's quantum vibrations of the atoms that the zero-point terms cover, with those under 50 cm⁻¹ raised to that. The spread is that of the methods with dispersion. It isn't the whole error, since tunnelling, other paths, anharmonic motion and the other atoms' entropy are left out. None is given where a barrier is too low for the theory, or from a molecule that the method binds by under 3kT. They haven't been checked against measurements, and aren't rates of growth or etching.", "tables": [{"of": "From the gas over the saddle. It's for a free site and an ideal gas at 1 Torr, and holds while adsorbed molecules mostly desorb again. None is given where they would mostly fill the site.", "rates": [{"celsius": 400, "log10_per_second": {"r²SCAN+rVV10": 0.7, "HSE06-D3(BJ)": 1.7, "rev-vdW-DF2": 0.2, "RPBE": -4.4, "ωB97M-V": 0.9}, "spread_in_decades": 1.5}, {"celsius": 600, "log10_per_second": {"r²SCAN+rVV10": 0.8, "HSE06-D3(BJ)": 1.6, "rev-vdW-DF2": 0.5, "RPBE": -3.1, "ωB97M-V": 1.0}, "spread_in_decades": 1.1}, {"celsius": 800, "log10_per_second": {"r²SCAN+rVV10": 1.0, "HSE06-D3(BJ)": 1.6, "rev-vdW-DF2": 0.7, "RPBE": -2.3, "ωB97M-V": 1.1}, "spread_in_decades": 0.9}, {"celsius": 1000, "log10_per_second": {"r²SCAN+rVV10": 1.1, "HSE06-D3(BJ)": 1.6, "rev-vdW-DF2": 0.8, "RPBE": -1.6, "ωB97M-V": 1.2}, "spread_in_decades": 0.8}]}, {"of": "From the path's start over the saddle. The molecule can desorb instead, so this doesn't rank gases by how readily they react.", "rates": [{"celsius": 400, "log10_per_second": {"r²SCAN+rVV10": 9.0, "HSE06-D3(BJ)": 9.1, "rev-vdW-DF2": 8.7, "RPBE": null, "ωB97M-V": 8.3}, "spread_in_decades": 0.8}, {"celsius": 600, "log10_per_second": {"r²SCAN+rVV10": 9.6, "HSE06-D3(BJ)": 9.7, "rev-vdW-DF2": 9.3, "RPBE": null, "ωB97M-V": 9.1}, "spread_in_decades": 0.6}, {"celsius": 800, "log10_per_second": {"r²SCAN+rVV10": 10.0, "HSE06-D3(BJ)": 10.0, "rev-vdW-DF2": 9.8, "RPBE": null, "ωB97M-V": 9.6}, "spread_in_decades": 0.4}, {"celsius": 1000, "log10_per_second": {"r²SCAN+rVV10": 10.3, "HSE06-D3(BJ)": 10.3, "rev-vdW-DF2": 10.1, "RPBE": null, "ωB97M-V": 9.9}, "spread_in_decades": 0.4}]}, {"of": "Backwards from the path's end over the saddle.", "rates": [{"celsius": 400, "log10_per_second": {"r²SCAN+rVV10": 0.0, "HSE06-D3(BJ)": -0.6, "rev-vdW-DF2": 1.3, "RPBE": 2.5, "ωB97M-V": -0.9}, "spread_in_decades": 2.2}, {"celsius": 600, "log10_per_second": {"r²SCAN+rVV10": 2.8, "HSE06-D3(BJ)": 2.4, "rev-vdW-DF2": 3.8, "RPBE": 4.8, "ωB97M-V": 2.1}, "spread_in_decades": 1.7}, {"celsius": 800, "log10_per_second": {"r²SCAN+rVV10": 4.6, "HSE06-D3(BJ)": 4.3, "rev-vdW-DF2": 5.4, "RPBE": 6.2, "ωB97M-V": 4.1}, "spread_in_decades": 1.3}, {"celsius": 1000, "log10_per_second": {"r²SCAN+rVV10": 5.9, "HSE06-D3(BJ)": 5.5, "rev-vdW-DF2": 6.5, "RPBE": 7.2, "ωB97M-V": 5.4}, "spread_in_decades": 1.1}]}]}, "states": {"about": "All of these are r²SCAN+rVV10's, unless a key names another method. An atom's number is its place in the cell, and a bonded neighbour is any atom within about 1.3 times the sum of the covalent radii, which at a saddle can be a mere contact. Energies count from the surface before the step, with any arriving gas far away. An imaginary wavenumber is from DFT's curvature along a direction that the optimiser's model gave, so its size is a lower limit. Stiff vibrations are the harmonic ones above 1300 cm⁻¹, of the atoms around the reacting bonds alone. Bader's charges are left out where their basins were doubtful, and on a slab with covalent bonds between like atoms, where their signs can mislead. Löwdin's are on another scale, and are too positive by the electrons that their orbitals miss, as their mean shows. A slab's gap and edges are those of the whole thin slab at its k-points, surface states and underside included, so they aren't the material's own. Those points omit Γ, so they can overstate even the slab's gap, and serve only to compare states. Where a molecule has no bound empty level, its LUMO is a state of its box. The dipole is the whole cell's, and is positive where its positive end is on top.", "in_order": [{"state": "the surface before the step", "is": "a minimum", "bonded_neighbours_Å": {"Ge11": "Si23 2.38, Si27 2.38, Ge12 2.48", "Ge12": "Si24 2.47, Si28 2.47, Ge11 2.48"}, "loewdin_charges_e": {"Ge11": 0.19, "Ge12": -0.16, "mean of all atoms": 0.04}, "gap_eV": {"r²SCAN+rVV10": 1.22, "HSE06-D3(BJ)": 1.64}, "band_edges_from_the_vacuum_eV": {"r²SCAN+rVV10": {"highest_filled": -5.28, "lowest_empty": -4.06}, "HSE06-D3(BJ)": {"highest_filled": -5.48, "lowest_empty": -3.83}}, "dipole_e_Å": 0.16}, {"state": "the arriving gas", "is": "a molecule of SiHCl₃", "lengths_Å": {"Si159–Cl160": 2.03}, "stiff_vibrations_per_cm": [2303], "bonded_neighbours_Å": {"Si159": "H163 1.47, Cl162 2.03, Cl160 2.03, Cl161 2.03", "Cl160": "Si159 2.03"}, "loewdin_charges_e": {"Si159": 1.09, "Cl160": -0.22, "mean of all atoms": 0.07}, "homo_lumo_gap_eV": {"r²SCAN+rVV10": 7.45, "HSE06-D3(BJ)": 8.21}}, {"state": "the path's start", "is": "a minimum", "energy_eV": -0.4, "lengths_Å": {"Si159–Ge12": 4.01, "Cl160–Ge11": 2.96, "Si159–Cl160": 2.06}, "stiff_vibrations_per_cm": [2313], "bonded_neighbours_Å": {"Ge11": "Si23 2.38, Si27 2.38, Ge12 2.51", "Ge12": "Si28 2.46, Si24 2.46, Ge11 2.51", "Si159": "H163 1.46, Cl162 2.02, Cl161 2.03, Cl160 2.06", "Cl160": "Si159 2.06"}, "loewdin_charges_e": {"Ge11": 0.17, "Ge12": -0.2, "Si159": 1.07, "Cl160": -0.17, "mean of all atoms": 0.04}, "gap_eV": {"r²SCAN+rVV10": 1.47, "HSE06-D3(BJ)": 1.89}, "dipole_e_Å": 0.34}, {"state": "the saddle", "is": "a saddle", "energy_eV": -0.04, "lengths_Å": {"Si159–Ge12": 2.85, "Cl160–Ge11": 2.52, "Si159–Cl160": 2.18}, "angles_deg": {"Cl160–Si159–Ge12": 85, "Si159–Cl160–Ge11": 102}, "imaginary_wavenumber_per_cm": 66, "stiff_vibrations_per_cm": [2255], "bonded_neighbours_Å": {"Ge11": "Si27 2.38, Si23 2.38, Ge12 2.47, Cl160 2.52", "Ge12": "Si28 2.43, Si24 2.43, Si159 2.85, Ge11 2.47", "Si159": "H163 1.47, Cl162 2.05, Cl161 2.09, Cl160 2.18, Ge12 2.85", "Cl160": "Si159 2.18, Ge11 2.52"}, "loewdin_charges_e": {"Ge11": 0.2, "Ge12": -0.2, "Si159": 0.96, "Cl160": -0.11, "mean of all atoms": 0.04}, "gap_eV": {"r²SCAN+rVV10": 1.79, "HSE06-D3(BJ)": 2.23}, "dipole_e_Å": -0.16}, {"state": "the path's end", "is": "a minimum", "energy_eV": -1.71, "lengths_Å": {"Si159–Ge12": 2.37, "Cl160–Ge11": 2.19, "Si159–Cl160": 4.36}, "stiff_vibrations_per_cm": [2225], "bonded_neighbours_Å": {"Ge11": "Cl160 2.19, Si27 2.38, Si23 2.39, Ge12 2.51", "Ge12": "Si159 2.37, Si24 2.40, Si28 2.40, Ge11 2.51", "Si159": "H163 1.48, Cl161 2.05, Cl162 2.06, Ge12 2.37", "Cl160": "Ge11 2.19"}, "loewdin_charges_e": {"Ge11": 0.28, "Ge12": -0.12, "Si159": 0.83, "Cl160": -0.27, "mean of all atoms": 0.04}, "gap_eV": {"r²SCAN+rVV10": 1.98, "HSE06-D3(BJ)": 2.43}, "dipole_e_Å": -0.07}]}, "structures": {"about": "Positions in Å of the reacting groups and the atoms that hold them, with the vacuum along +z. The slab is periodic in its plane, so two bonded atoms may be printed a cell apart. The minima and saddles are r²SCAN+rVV10's.", "the path's start": "Ge11 8.71 7.69 14.67; Ge12 11.11 7.69 15.39; Si23 7.78 5.70 13.74; Si24 11.43 5.83 13.82; Si27 7.79 9.67 13.73; Si28 11.43 9.55 13.81; Si159 8.61 7.76 18.52; Cl160 7.08 7.74 17.14; Cl161 7.79 8.17 20.33; Cl162 9.47 5.93 18.54; H163 9.56 8.80 18.14", "the saddle": "Ge11 8.59 7.69 14.71; Ge12 11.00 7.69 15.25; Si23 7.77 5.68 13.75; Si24 11.44 5.79 13.81; Si27 7.77 9.69 13.74; Si28 11.44 9.59 13.80; Si159 10.21 7.99 17.98; Cl160 8.18 7.75 17.20; Cl161 9.51 8.36 19.91; Cl162 11.23 6.24 18.32; H163 10.85 9.29 17.73", "the path's end": "Ge11 8.33 7.69 14.94; Ge12 10.84 7.67 15.05; Si23 7.77 5.70 13.74; Si24 11.42 5.73 13.77; Si27 7.78 9.67 13.73; Si28 11.44 9.63 13.79; Si159 11.66 7.34 17.26; Cl160 7.33 7.75 16.89; Cl161 10.29 6.28 18.35; Cl162 13.36 6.18 17.12; H163 12.02 8.55 18.02"}, "run_times": ["relaxations with the learned potential PET-MAD and D3(BJ) (158 atoms): 49 s on 8 vCPUs (AMD EPYC).", "search for the step's paths with the learned potential PET-MAD and D3(BJ) (163 atoms): 2,781 s on 16 vCPUs (Intel Xeon).", "r²SCAN+rVV10 relaxation in our DFT code, with the learned potential PET-MAD choosing the steps, 6 runs (158 to 163 atoms): 55 to 143 s each on 16 vCPUs (AMD EPYC).", "r²SCAN+rVV10 single point in our DFT code, with a search for lower electronic states, 9 runs (158 to 163 atoms): 97 to 269 s each on 16 vCPUs (AMD EPYC, AMD EPYC 9755).", "r²SCAN+rVV10 relaxation of a molecule in our DFT code, with the learned potential PET-MAD choosing the steps (5 atoms): 15 s on 8 vCPUs (AMD EPYC).", "r²SCAN+rVV10 single point of a molecule in our DFT code, with a search for lower electronic states (5 atoms): 18 s on 8 vCPUs (AMD EPYC).", "r²SCAN+rVV10 search for saddles and their ends in our DFT code, with the learned potential PET-MAD choosing the steps (163 atoms): 613 s on 16 vCPUs (AMD EPYC).", "search for the lowest product with the learned potential PET-MAD and D3(BJ) (163 atoms): 296 s on 16 vCPUs (Intel Xeon).", "rev-vdW-DF2 single point in our DFT code, with a search for lower electronic states, 2 runs (158 to 163 atoms): 64 to 183 s each on 16 vCPUs (AMD EPYC, AMD EPYC 9755).", "RPBE single point in our DFT code, with a search for lower electronic states, 2 runs (158 to 163 atoms): 59 to 155 s each on 16 vCPUs (AMD EPYC, AMD EPYC 9755).", "HSE06-D3(BJ) single point in our DFT code, with a search for lower electronic states (163 atoms): 29 s on one H100.", "ωB97M-V single point in our DFT code, with a search for lower electronic states (163 atoms): 87 s on one H100.", "rev-vdW-DF2 single point of a molecule in our DFT code, with a search for lower electronic states (5 atoms): 12 s on 8 vCPUs (AMD EPYC).", "RPBE single point of a molecule in our DFT code, with a search for lower electronic states (5 atoms): 7 s on 8 vCPUs (AMD EPYC).", "HSE06-D3(BJ) single point of a molecule in our DFT code, with a search for lower electronic states (5 atoms): 16 s on 8 vCPUs (AMD EPYC).", "ωB97M-V single point of a molecule in our DFT code, with a search for lower electronic states (5 atoms): 86 s on 8 vCPUs (AMD EPYC).", "HSE06-D3(BJ) single point in our DFT code, with a search for lower electronic states (158 atoms): 24 s on one H200.", "ωB97M-V single point in our DFT code, with a search for lower electronic states (158 atoms): 78 s on one H200.", "rev-vdW-DF2 single points on 3 structures in our DFT code, with a search for lower electronic states (163 atoms): 194 s on 16 vCPUs (AMD EPYC).", "RPBE single points on 3 structures in our DFT code, with a search for lower electronic states (163 atoms): 150 s on 16 vCPUs (AMD EPYC).", "HSE06-D3(BJ) single points on 3 structures in our DFT code, with a search for lower electronic states (163 atoms): 76 s on one H200.", "ωB97M-V single points on 3 structures in our DFT code, with a search for lower electronic states (163 atoms): 226 s on one H200.", "r²SCAN+rVV10 force constants by finite differences in our DFT code, 4 runs (158 to 163 atoms): 391 to 758 s each on 16 vCPUs (AMD EPYC).", "r²SCAN+rVV10 force constants by finite differences in our DFT code (5 atoms): 65 s on 8 vCPUs (AMD EPYC)."]}